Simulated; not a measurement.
{"formula": "LaAuO2", "space_group": "P6_3/mmc", "property": "lattice thermal conductivity", "of": {"temperature_K": 600}, "method": {"name": "the phonons' Boltzmann equation by relaxation times, with three-phonon and isotope scattering, and wave-like tunnelling between branches, on forces from r²SCAN", "program": "The DFT code and phono3py 4.13, with our own scripts for the force constants", "known_error": "In our tests near 300 K, some in PBEsol, crystals that were too anharmonic for this method or had imaginary modes came out at 0.3 to 4 times the measured value."}, "notes": ["The crystal is taken as perfectly ordered, and any mixing of its elements on one kind of site, as in a solid solution, would usually lower the conductivity, and greatly if their masses differ widely.", "The values leave out spin–orbit coupling.", "The remaining notes are on the crystal's structure and ground state.", "In our tests on compounds of Rh, Ir, Pd, Pt or Au with oxygen or a halogen, the gap in r²SCAN was typically 30 to 50% narrower than HSE06's, which may itself be too wide.", "With spin–orbit coupling a gap in r²SCAN is usually too narrow, so it needn't be nearer the real one than the gap without."], "caution": "Some of these results are doubtful; see the notes after them.", "structure": {"cell": {"a": 3.882, "c": 11.889}, "sites": [["La", "2a", 0, 0, 0], ["Au", "2c", "1/3", "2/3", 0.25], ["O", "4f", "1/3", "2/3", 0.0817]], "relaxed_in": "r²SCAN", "starting_structure": "a calculated one from the Materials Project"}, "values": {"conductivity_W_per_m_K": null}, "ground_state": {"method": "r²SCAN", "program": "dft", "energy_above_hull_meV_per_atom": 62, "magnetic_order": "none"}, "notes_on_the_results": {"notes": ["The conductivity isn't settled, since the fitted force constants give imaginary phonons, among them one of 9i cm⁻¹ at K (in the Brillouin zone of P6_3/mmc), with 60% of its kinetic energy on La and 35% on Au, which may be the fit's error or a real instability.", "With the imaginary modes simply left out, phono3py gives 3.2 W/(m K) at 600 K, as a mean over directions, with principal values from 2.9 to 3.9. That is by relaxation times and tunnelling, and without four-phonon scattering. It may be far off, and counts as no value. In our test in DFT, five real crystals with modes of up to 110i cm⁻¹ came out at 0.3 to 1.9 times their measured conductivities.", "In its harmonic spectrum, by frozen waves, a mode at Γ or on the zone's boundary is too soft, beside the calculation's noise, to be sure of its frequency or that it's real."]}, "run_times": {"this_property": ["Drawing of randomly displaced supercells: 1 s on 4 vCPUs (AMD EPYC).", "r²SCAN single point, 82 runs: from 5 s (24 atoms, 4 k-points) to 88 s (24 atoms, 18 k-points) on 4 vCPUs, summing to 22 min.", "r²SCAN DFPT permittivity and Born charges with their ground state (8 atoms, 147 k-points, further k-points of its own for the field's response): 14 s on 16 vCPUs (AMD EPYC).", "phono3py, harmonic phonons, after a fit of force constants to given forces (8 atoms, 1,445 q-points): 18 s on 16 vCPUs (Intel Xeon).", "phono3py, phonon Boltzmann transport by relaxation times with three-phonon scattering, after a fit of force constants to given forces (8 atoms, 1,445 q-points): 89 s on 16 vCPUs (Intel Xeon).", "Together these used 2.0 vCPU-hours."]}}